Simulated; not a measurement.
{"formula": "Ba3EuPa2O9", "space_group": "C2", "property": "refractive index and optical absorption", "method": {"name": "r²SCAN by independent particles, moved to HSE06's gap, without excitons, local fields, phonons or spin–orbit coupling", "program": "dft"}, "notes": ["Coordinates of k are in the reciprocal axes of the conventional cell.", "The remaining notes are on the crystal's structure and ground state.", "Few compounds of Pa have been made, so a missing competing phase is likelier than usual.", "r²SCAN can make the volume of a compound of divalent Eu 5% too small.", "r²SCAN puts europium's filled 4f states too high, so the real gap may be much wider than r²SCAN's.", "r²SCAN can choose the wrong magnetic order, or give one to a crystal that really has none."], "caution": "Some of these results are doubtful; see the notes after them.", "values": {"refractive_index_at_589_nm": null, "onset_of_direct_absorption_at_1_per_μm_eV": null}, "structure": {"cell": {"a": 10.723, "b": 6.311, "c": 7.748, "beta": 90.73}, "sites": [["Ba", "2a", 0, 0, 0], ["Ba", "4c", 0.1591, 0.4852, 0.6594], ["Eu", "2b", 0, 0.9777, 0.5], ["Pa", "4c", 0.1718, 0.4909, 0.1646], ["O", "2a", 0, 0.5688, 0], ["O", "4c", 0.0688, 0.2618, 0.3103], ["O", "4c", 0.1331, 0.7245, 0.3549], ["O", "4c", 0.1567, 0.9009, 0.7183], ["O", "4c", 0.2153, 0.2444, 0.9659]], "relaxed_in": "r²SCAN", "starting_structure": "a guess, made by putting other elements into another crystal's structure, and relaxing or resizing it with learned potentials"}, "ground_state": {"method": "r²SCAN", "program": "dft", "energy_above_hull_meV_per_atom": 0, "magnetic_order": "ferromagnetic", "kind_of_order_is_decided_in_this_method": false}, "notes_on_the_results": {"notes": ["The unshifted direct gap is under 0.15 eV. The dipoles grow as one over that gap, and a shift doesn't shrink them, so the absorption near the edge can be far too high. So none of the figures in these notes is given as a value.", "Optical spectrum by independent particles, in the DFT code with r²SCAN, without excitons, local fields, phonons or spin–orbit coupling. Every transition is moved up by 1.40 eV, which makes the least direct gap 1.50 eV, as in HSE06. That is also its band gap, to within 0.02 eV.", "The transition across r²SCAN's least direct gap, at the zone-boundary point k = (0.5, 0.5, −0.5), is forbidden or nearly so: its Kane energy 2|p|²/m is under 0.01 eV. No transition at that point up to 3.0 eV higher has a mean Kane energy of 1 eV. But absorption is strong just above that gap, from transitions at other k-points, so this one doesn't describe the edge, which is given no Kane energy.", "Averaged over polarisations, absorption reaches 1 per μm (10⁴ cm⁻¹) at 1.50 eV, which is 0.02 eV above the band gap of 1.48 eV, and 10 per μm at 1.50 eV. At 589 nm (2.10 eV) it is 7.1 per μm.", "Up to 9 eV, the mean ε₂, smoothed by 0.1 eV, has peaks of 1.9 at 2.3 eV and 0.54 at 3.4 eV.", "With the ions held, the mean permittivity is 5.07 in the static limit, for a long-wave index of 2.25 and a birefringence of 0.170. At 589 nm the mean refractive index is 2.13 (1.90 at 28° from a, 2.20 along b and 2.27 at 27° from c), with a birefringence of 0.377. That photon's energy lies above the direct gap, so the index there is the real part of a complex one, and can change fast with the wavelength. The mean index rises by 0.0187 from 656 to 486 nm, for an Abbe number of 60.1, which doesn't count, since the crystal absorbs at or near those wavelengths.", "Sunlight (AM1.5G) offers 29.6 mA/cm² above the band gap of 1.48 eV, of which a film 500 nm thick on a mirror, with no reflection at its front, absorbs 25.8. With only the radiative loss of a perfect absorber with that gap, the film's efficiency would be 28.0%.", "The shift exceeds the gap that it corrects, so the strength of the absorption near the edge is uncertain. In a magnet one shift for all transitions is crude, and those within an ion's own shell, which colour many such crystals, are missing. With Pa, spin–orbit coupling could lower the edge by anything from almost nothing to about 1.2 eV, and no value from this spectrum is corrected for that. If p, d or f levels of Pa form a band edge, spin–orbit coupling mixes them, which can brighten a weak or forbidden transition, though not one that parity forbids. r²SCAN misplaces the f levels of Eu and Pa, so the transitions from or to them are unreliable.", "The remaining notes are on the crystal's structure and ground state.", "The crystal's relaxation began in space group P1 with 15 atoms in the primitive cell, and ended within 0.03 Å of the higher symmetry of space group C2.", "The magnetic order is undecided, since the lowest states are too close to rank with confidence."], "on_the_method": {"known_error": "Our tests don't cover a spectrum that fails its checks."}}, "run_times": {"this_property": ["HSE06 single point with band energies (15 atoms, 48 k-points, bands at 6 k-points, spin-polarised): 12 min on 16 vCPUs (Intel Xeon).", "r²SCAN single point with independent-particle optics, 2 runs (15 atoms, 384 k-points, spin-polarised): 8.7 min (1 k-point for the optics, 70 empty bands) and 51 min (104 empty bands, k·p interpolation between the k-points) on 16 vCPUs (Intel Xeon).", "Together these used 19 vCPU-hours."]}}